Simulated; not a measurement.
{"property": "capture of carriers at a defect's level", "host": "zinc-blende AlAs", "formula": "AlAs", "space_group": "F-43m", "defect": "Mn on a site of Al", "symbol": "Mn_Al", "level": "(0/-1)", "series": ["Capture at the levels of Mn_Al in zinc-blende AlAs", "Capture at the (0/-1) level of Mn_Al in zinc-blende AlAs, alone and with a neighbouring defect", "Capture at the (0/-1) level of defects on a site of Al in zinc-blende AlAs", "Capture at the (0/-1) level of Mn on a cation's site, in several hosts"], "method": "Every value is calculated by DFT, and not measured, in our plane-wave PAW DFT code. Each is under its method's name: the screened hybrid HSE06; DD-r²SCAN, which is r²SCAN with a share of 1/ε∞ = 0.121 of unscreened exact exchange; the middle-range hybrid HISS; or plain r²SCAN, whose gap is too narrow. The cell has 216 sites, on r²SCAN's lattice, with a shifted 2×2×2 k-mesh and smooth cutoffs centred on 360 eV (HSE06 and HISS) and 480 eV (DD-r²SCAN and r²SCAN). The defect's runs and the band edges take large frozen cores for As. Each charge's start came from a search of many sites, shapes and spins in r²SCAN and HSE06. HSE06 relaxed those starts. To find two states that a downhill path joins, one charge's structure is then given the other charge and relaxed. Each method relaxed both states at those spins, and followed each along the line through the minima, with closed shells kept unpolarised. Lower electronic states were searched for at both minima's structures, and not at the other points. The points take a looser SCF tolerance than the default, which moved a test's energy by under 0.2 meV. Where the carrier leaves its orbital on the defect, the difference of the two curves is extended as a straight line. Levels have Kumagai and Oba's correction (Phys. Rev. B 89, 195205), and count from that method's own band edges. The ions beyond the cell are added, as a second vibration that a point charge displaces, to the relaxation energies, Huang–Rhys factors, light, barriers and cross-sections. Cross-sections follow Alkauskas, Yan and Van de Walle (Phys. Rev. B 90, 075202), on each method's anharmonic curves. All take HSE06's electron–phonon coupling with the bands within 26 meV of the edge, uncorrected for the cell's charge, and a point charge's Sommerfeld factor at HSE06's harmonic mean mass. That analysis is by our own code. There is no spin–orbit coupling, dispersion term, vibrational entropy or narrowing of the gap by vibrations.", "lab_check": {"result": "This kind missed most of the marks that were set before it was compared with measurements. Only its levels passed. The figures are HSE06's, mostly for Si, Ge and GaN, and no gate oxide or silicon nitride was checked.", "levels": "Passed in HSE06 and DD-r²SCAN, and missed in the other two. 55 of 57 were found, and missed by 0.13 eV on average (10% of the gap), and by up to 0.67. DD-r²SCAN's missed by 0.13, HISS's by 0.18 and r²SCAN's by 0.28. Differences within a host missed by 0.14 eV, which is 90% of their mean size, though those over 0.2 eV had the right sign in 93% of pairs. The only three in oxides (Ga₂O₃ and ZnO) were all about 0.4 eV too shallow (34 to 71% of their depth). HSE06's gaps of GaN and AlN are 8% too narrow, and the other hybrids' 5 to 16% too wide. Oxides' gaps may be further off.", "relaxation_energies": "Missed. 20 were too large by 0.17 eV on average (53% of the measured mean), as an offset and not a factor, and the other hybrids' were larger still. In GaN about 0.07 eV of that comes from how the measured ones are defined. Changes within a host were good to 28%, and those over 0.1 eV had the right sign in 96% of pairs. Ten phonon energies were 37% too low, largely as they leave out the ions beyond the cell.", "light": "Missed. All 16 energies were too low, by 0.45 eV on average (17%; DD-r²SCAN's missed by 12% and HISS's by 11%) and by up to 1.3 in ZnO, though changes over 0.2 eV within a host all had the right sign. Ten widths in GaN were within 11% on average, but their order was unreliable.", "cross_sections": "Missed badly. 30 of 44 got a value. The 16 that release under three times their relaxation energy were off by a median factor of 10, and by up to 10⁵. The other 14 were off by a median factor of about 6,000, and by up to 10¹⁰ or more, nearly all too low, as were all 7 at attractive centres.", "barriers": "Missed. The cross-sections' own had a value for only 11, which missed by 0.02 eV on average, or as much as their size. Of the 16 classical barriers on the curves, 8 were under 0.1 eV, and the rest were 0.12 to 2.3 eV. So a high barrier or a small cross-section here doesn't show that the real capture is slow."}, "known_error": "A random sample, of 69 levels of 25 defects, was repeated in HSE06 in a cell about twice as large, at one k-point. In gaps over 2 eV the levels moved by 0.3% of the gap on average, the relaxation energies by 1.5% of their mean and the barriers by 5% of theirs. In narrower gaps those were 1.3%, 7% and 27%, the last mostly in a few cases. Cross-sections typically moved under twofold, but at worst by over 10⁵ (in Ge). By the later, fuller set of those repeats, about one in nine distances between the minima, and one in seven Huang–Rhys factors, moved by 10% or more. Searching 26 crossings in all coordinates changed their barriers by about 20% of their mean, and lowered 5 by over 0.1 eV. In a small cell, VASP's HSE06 repeated 172 sums of the two relaxation energies to 0.3% of their mean in the wider gaps, and to 0.5% in the narrower. In one more it ended in another electronic state, and was 55% higher. A barrier that rests on an extended curve is rough. Searching 47 defects again, with three times the random moves, found a state that was over 0.1 eV lower at 5 of their 154 stable charges (3%), all in oxides.", "definitions": "Q is the mass-weighted distance along the straight line from the higher charge's minimum (x = 0) to the lower's (x = 1). A charge's relaxation energy is its energy at the other's structure above its own minimum. Its phonon energy is from the cell's curvature along Q about that minimum, and its Huang–Rhys factor counts the phonons in its relaxation. A barrier on the curves is the least classical energy at which the two states meet, with the carrier at its band's edge. Tunnelling or a crossing off the line can make a real activation energy far lower, and a repulsive centre's field adds to it. Marcus's is (released − λ)²/4λ, for the mean relaxation energy λ, where the two are within twofold. A capture is inverted if it releases more than the final charge's relaxation energy. Light's energies are vertical ones, between the level and that band's edge. They're given where they lie in the gap and both charges keep the carrier on the defect, and don't show that it glows. A width is at half height, for a Gaussian. It takes one vibration along the line for all those in the cell, and so is narrower than they would give wherever soft and stiff ones both take part. A cross-section is for direct capture by many phonons alone, into one final structure, and is the coefficient over √(3kT/m), with the density-of-states mass. It leaves out capture through excited or hydrogen-like states, other vibrations, Auger capture and light, so a real one can be far larger. The carrier is taken to be in its band, though many oxides trap holes by themselves. A host's atom between the sites, with an empty site beside it, has sometimes just swung aside by about 1 Å, with its bonds whole. A small v is a vacancy.", "notes_with_values_in_HSE06_unless_they_name_another_method": ["Some of these results are doubtful; see the notes after them."], "band_gap_eV": {"HSE06": 2.08, "DD-r²SCAN": 2.35, "HISS": 2.38, "r²SCAN": 1.81}, "level_above_valence_band_eV": {"HSE06": 0.35, "DD-r²SCAN": 0.47, "HISS": 0.4, "r²SCAN": 0.36}, "distance_between_the_minima_u½Å": {"HSE06": 1.61, "DD-r²SCAN": 1.56, "HISS": 1.65, "r²SCAN": 1.38}, "longest_move_of_an_atom_Å": {"HSE06": 0.07, "DD-r²SCAN": 0.07, "HISS": 0.08, "r²SCAN": 0.06}, "part_of_each_relaxation_energy_from_ions_beyond_the_cell_eV": 0.03, "states": [{"charge": 0, "net_spin_μB": 4, "structure_in_HSE06": "One Mn lies on a 4-fold site of Al, with 4 As at 2.50 to 2.57 Å.", "relaxation_is_a_rough_one_from_an_extended_curve_in": "r²SCAN", "relaxation_energy_eV": {"HSE06": 0.11, "DD-r²SCAN": 0.12, "HISS": 0.16, "r²SCAN": 0.09}, "phonon_energy_meV": {"HSE06": 18, "DD-r²SCAN": 19, "HISS": 21, "r²SCAN": 17}, "Huang_Rhys_factor": {"HSE06": 5.2, "DD-r²SCAN": 5.4, "HISS": 7.2, "r²SCAN": 4.0}}, {"charge": -1, "net_spin_μB": 5, "structure_in_HSE06": "One Mn lies on a 4-fold site of Al, with 4 As at 2.53 Å.", "relaxation_energy_eV": {"HSE06": 0.15, "DD-r²SCAN": 0.16, "HISS": 0.2, "r²SCAN": 0.12}, "phonon_energy_meV": {"HSE06": 20, "DD-r²SCAN": 21, "HISS": 23, "r²SCAN": 20}, "Huang_Rhys_factor": {"HSE06": 6.6, "DD-r²SCAN": 6.6, "HISS": 7.9, "r²SCAN": 5.0}}], "electron_capture": {"reaction": "Mn_Al(0) + e⁻ → Mn_Al(-1)", "centre": "neutral", "energy_released_eV": {"HSE06": 1.74, "DD-r²SCAN": 1.88, "HISS": 1.98, "r²SCAN": 1.45}, "barrier_on_the_curves_eV": {"HSE06": "over 2.5", "DD-r²SCAN": "over 2.5", "HISS": "over 2.5"}, "Marcus's_barrier_eV": {"HSE06": "over 2.5", "DD-r²SCAN": "over 2.5", "HISS": "over 2.5", "r²SCAN": "over 2.5"}, "emitted_light_eV": {"HSE06": 1.59, "DD-r²SCAN": 1.73, "HISS": 1.78, "r²SCAN": 1.33}, "its_width_at_0_K_eV": {"HSE06": 0.15, "DD-r²SCAN": 0.15, "HISS": 0.18, "r²SCAN": 0.14}, "absorbed_light_that_frees_the_carrier_eV": {"HSE06": 1.85, "DD-r²SCAN": 2.0, "HISS": 2.14}, "doubts_on_the_cross_section": "In HSE06 the capture releases over three times its relaxation energy, where one vibration gives far too little, and other routes usually take over.", "direct_multiphonon_cross_section_at_300_K_cm²": {"HSE06": "under 1e-24", "DD-r²SCAN": "under 1e-24", "HISS": "under 1e-24", "r²SCAN": "under 1e-24"}, "in_HSE06": {"coupling_eV_per_u½Å": 0.0019, "coupling_taken_at": "Mn_Al(0)", "Sommerfeld_factor_at_300_K": 1.0}}, "hole_capture": {"reaction": "Mn_Al(-1) + h⁺ → Mn_Al(0)", "centre": "attractive", "energy_released_eV": {"HSE06": 0.35, "DD-r²SCAN": 0.47, "HISS": 0.4, "r²SCAN": 0.36}, "barrier_rests_on_an_extended_curve_in": "HSE06, DD-r²SCAN, HISS and r²SCAN", "barrier_on_the_curves_eV": {"r²SCAN": "0.2 to 0.4, by where the extension begins"}, "Marcus's_barrier_eV": {"HSE06": 0.09, "DD-r²SCAN": 0.19, "HISS": 0.06, "r²SCAN": 0.17}, "emitted_light_eV": {"HSE06": 0.23, "DD-r²SCAN": 0.34, "HISS": 0.23}, "its_width_at_0_K_eV": {"HISS": 0.15}, "absorbed_light_that_frees_the_carrier_eV": {"HSE06": 0.5, "DD-r²SCAN": 0.62, "HISS": 0.6, "r²SCAN": 0.48}, "doubts_on_the_cross_section": "In HSE06 the capture releases over three times its relaxation energy, where one vibration gives far too little, and other routes usually take over.", "direct_multiphonon_cross_section_at_300_K_cm²": {"HSE06": 1.9e-14, "DD-r²SCAN": 1.7e-15, "HISS": 2.5e-14}, "its_range_among_the_hybrids_in_decades": 1.2, "in_HSE06": {"coupling_eV_per_u½Å": 0.026, "coupling_taken_at": "Mn_Al(0)", "Sommerfeld_factor_at_300_K": 8.0, "coefficient_at_300_K_cm³_per_s": 2.3e-07, "cross_section_cm²": {"150 K": 1.2e-14, "450 K": 2.8e-14}, "its_activation_energy_near_300_K_eV": 0.02}}, "agreement_between_methods": {"the_level_lies": {"in the gap's lower half": "HSE06, DD-r²SCAN, HISS and r²SCAN"}, "the_lower_barrier_on_the_curves_is": {"the hole's": "HSE06, DD-r²SCAN and HISS"}, "the_electron's_capture_is": {"inverted": "HSE06, DD-r²SCAN, HISS and r²SCAN"}, "the_hole's_capture_is": {"inverted": "HSE06, DD-r²SCAN, HISS and r²SCAN"}, "range_of_λ_among_the_hybrids_as_percent_of_its_mean": 33}, "atoms_in_HSE06": {"orbital_that_takes_the_carrier": "By Löwdin's projections at x = 0.5 and one k-point, which can make like atoms differ, it has 31% on As4 (mostly p), 8% on Mn1 (mostly d), 7% on As3 (mostly p) and 5% on As1 (mostly p), and 14% on the half of the atoms that is furthest from the defect.", "bonds_and_near_distances_that_change_most_Å_from_0_to_-1": ["Al3–As4 2.469 → 2.422", "Al4–As4 2.467 → 2.422", "Al5–As4 2.466 → 2.422", "As4–Mn1 2.570 → 2.529", "Al1–As3 2.463 → 2.422", "Al2–As2 2.459 → 2.422"], "columns": "atom | place at x = 0, in Å from the defect's middle | move to x = 1, in Å | moments at x = 0 and 1, in μB | Bader charges likewise", "nearest_atoms": ["Mn1 | 0.00 0.00 0.00 | -0.02 0.02 -0.02 | 4.35 4.53 | 0.98 0.99", "As1 | -1.51 -1.41 1.41 | 0.03 -0.03 0.03 | 0.01 0.06 | -1.89 -1.95", "As2 | 1.41 -1.41 -1.51 | 0.03 -0.03 0.03 | 0.01 0.06 | -1.89 -1.95", "As3 | 1.41 1.52 1.41 | 0.03 -0.04 0.03 | 0.01 0.06 | -1.88 -1.95", "As4 | -1.48 1.49 -1.48 | 0.00 -0.01 0.00 | -0.22 0.06 | -1.67 -1.95", "Al1 | 2.80 0.04 2.80 | 0.02 0.00 0.02 | 0.00 0.01 | 2.06 2.08", "Al2 | 2.80 -2.81 -0.05 | 0.01 -0.01 0.00 | 0.00 0.01 | 2.06 2.07", "Al3 | -2.86 -0.02 -2.86 | 0.00 0.07 0.00 | 0.00 0.01 | 2.06 2.08", "Al4 | -2.87 2.87 0.02 | 0.00 0.00 -0.07 | 0.00 0.01 | 2.06 2.07", "Al5 | 0.02 2.87 -2.87 | -0.07 0.00 0.00 | 0.00 0.01 | 2.06 2.07"]}, "curves_in_HSE06": {"columns": "x | Q in u½Å | the cell's energy in eV above its own minimum, of Mn_Al(0) | of Mn_Al(-1). Brackets mark a point that the curve leaves out, as one charge's electrons are changing their state there or before it, and a dash one that wasn't obtained.", "points": ["-5.09 | -8.17 | 2.585 | 3.989", "-3.68 | -5.91 | 1.390 | 2.459", "-2.39 | -3.84 | 0.595 | 1.333", "-1.16 | -1.86 | 0.141 | 0.557", "0.00 | 0.00 | 0.000 | 0.123", "0.25 | 0.40 | 0.007 | 0.069", "0.50 | 0.80 | 0.026 | 0.031", "0.75 | 1.20 | 0.057 | 0.008", "1.00 | 1.61 | (0.085) | 0.000", "2.05 | 3.30 | (0.276) | 0.145", "3.14 | 5.04 | – | 0.608", "4.22 | 6.78 | – | 1.408", "5.34 | 8.58 | – | 2.607"]}, "host_crystal": {"primitive_cell_Å": ["2.8394 -2.8394 0.0000", "-2.8394 0.0000 -2.8393", "2.8394 2.8394 0.0000"], "supercell_matrix": [[-3, -6, -3], [-3, 0, 3], [-3, 0, -3]], "nearest_image_Å": 17, "means_over_directions_in_r²SCAN": {"optical_permittivity": 8.26, "static_permittivity": 10.3, "mean_longitudinal_optical_phonon_meV": 49}, "masses_of_one_band_and_valley_in_HSE06": {"electron": {"density_of_states": 0.35, "harmonic_mean": 0.31}, "hole": {"density_of_states": 0.94, "harmonic_mean": 0.25}}}, "notes_on_the_results": {"notes_with_values_in_HSE06_unless_they_name_another_method": ["In HSE06 and DD-r²SCAN the carrier changes its orbital on the defect between the minima. The curves keep to one orbital, so barriers beyond that change are less sure.", "In r²SCAN the range of the hole's barrier includes an extension from a point at which two orbitals seem to mix, which tends to be too high."]}, "run_times": ["HSE06 relaxation and search for lower electronic states in our DFT code, 3 runs (216 atoms): 82 to 131 s each on one H100.", "HSE06 in our DFT code: both charges' relaxations, the points of both curves, and the searches for lower electronic states (216 atoms): 766 s on one H100.", "HSE06 relaxation of the perfect supercell, and band edges in the primitive cell, in our DFT code (216 atoms): 20 s on one H100.", "HSE06 electron–phonon couplings with the band edges in our DFT code (216 atoms): 360 s on one H100.", "DD-r²SCAN in our DFT code: both charges' relaxations, the points of both curves, and the searches for lower electronic states (216 atoms): 1,592 s on one H100.", "DD-r²SCAN relaxation of the perfect supercell, and band edges in the primitive cell, in our DFT code (216 atoms): 24 s on one H100.", "HISS in our DFT code: both charges' relaxations, the points of both curves, and the searches for lower electronic states (216 atoms): 978 s on one H100.", "HISS relaxation of the perfect supercell, and band edges in the primitive cell, in our DFT code (216 atoms): 25 s on one H100.", "r²SCAN in our DFT code: both charges' relaxations, the points of both curves, and the searches for lower electronic states (216 atoms): 5,907 s on 32 vCPUs (AMD EPYC 9755).", "r²SCAN relaxation of the perfect supercell, and band edges in the primitive cell, in our DFT code (216 atoms): 101 s on 32 vCPUs (AMD EPYC 9755)."]}